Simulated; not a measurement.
{"formula": "BaTiO3", "space_group": "P6_3/mmc", "property": "elastic stiffness", "method": {"name": "r²SCAN, from the stresses under strains of about 1% with the atoms relaxed, at 0 K", "program": "dft", "known_error": "In our tests of r²SCAN on semiconductors and insulators without moments, the bulk modulus was typically 6% from the measured one (167 crystals), and the shear modulus 4%, mostly too high (57)."}, "notes": ["The constants are the independent ones, in Voigt's notation, with x along a and y in the plane of a and b.", "The first three moduli are a polycrystal's, as Hill's means of Reuss's and Voigt's bounds, and they give the sound speeds and the Debye temperature. The hydrostatic bulk modulus is a single crystal's, in the limit of zero pressure. The minimum conductivity is Cahill's estimate of what vibrations alone would carry in the same solid fully disordered, at high temperature, and isn't the crystal's.", "An elastically stable crystal can still have unstable vibrations.", "The remaining notes are on the crystal's structure and ground state.", "A crystal with this formula and space group has been made, but this one began from another, predicted structure, and needn't have the same arrangement of atoms.", "The crystal lies 33 meV per atom above another structure of this formula, a measured one (COD 9016624) in space group R3m.", "The gap in r²SCAN is typically 20 to 30% too narrow, by our tests."], "values": {"bulk_modulus_GPa": 133, "shear_modulus_GPa": 71.9, "young_modulus_GPa": 183, "poisson_ratio": 0.27, "elastically_stable": true, "elastic_constants_GPa": {"C11": 234, "C12": 81.0, "C13": 65.9, "C33": 313, "C44": 53.8}, "density_g_per_cm3": 5.7, "hydrostatic_bulk_modulus_GPa": 133, "bulk_modulus_bounds_GPa": [133, 134], "shear_modulus_bounds_GPa": [69.2, 74.6], "universal_anisotropy_index": 0.4, "bulk_over_shear_modulus": 1.85, "young_moduli_along_x_y_z_GPa": [199, 199, 285], "linear_compressibilities_along_x_y_z_per_TPa": [2.75, 2.75, 2.04], "longitudinal_sound_speed_km_per_s": 6.34, "transverse_sound_speed_km_per_s": 3.55, "mean_sound_speed_km_per_s": 3.95, "debye_temperature_K": 493, "minimum_lattice_thermal_conductivity_W_per_m_K": 1.3}, "measured": ["Measured on BaTiO3 (tetragonal, P4mm): Poisson's ratio 0.332 (polycrystal, 293 K, isotropic average from single-crystal data).", "Measured on BaTiO3 (tetragonal, P4mm): Poisson's ratio 0.332 (polycrystal, 293 K).", "Measured on BaTiO3 (P4mm): Poisson's ratio 0.3 (ceramic, approximate value).", "Measured on BaTiO3 (P4mm): Young's modulus 110 GPa (298 K, poled ceramic).", "Measured on BaTiO3 (P4mm): Young's modulus 110 GPa (ceramic, poled).", "Measured on BaTiO3 (P4mm): Young's modulus 110 GPa.", "Measured on BaTiO3 (P4mm): bulk modulus 174 GPa.", "Measured on BaTiO3 (P4mm): bulk modulus 162 GPa.", "Measured on BaTiO3 (P4mm): bulk modulus 161.92 GPa.", "Measured on BaTiO3 (phase not stated): density 5.9 g/cm³ (described as isotropic).", "Measured on BaTiO3 (perovskite, P4mm): density 6 g/cm³ (approximate).", "Measured on BaTiO3 (tetragonal, P4mm): density 6000 kg/m³, or 6 g/cm³.", "Measured on BaTiO3 (P4mm): longitudinal speed of sound 5.65 km/s (density 5.5 g/cm3).", "Measured on BaTiO3 (P4mm): longitudinal speed of sound 5.65 km/s (293 K, sample density 5.5 g/cm3).", "Measured on BaTiO3 (P4mm): longitudinal speed of sound 5.47 km/s (thickness mode of piezoelectric plate).", "Measured on BaTiO3 (P4mm): shear modulus 37 GPa (298 K).", "Measured on BaTiO3 (tetragonal, P4mm): shear modulus 67 GPa (293 K, polycrystal average from single-crystal data).", "Measured on BaTiO3 (P4mm): transverse speed of sound 2.9 km/s.", "Measured on BaTiO3 (P4mm): transverse speed of sound 3.03 km/s (density 5.5 g/cm3)."], "structure": {"cell": {"a": 5.757, "c": 9.467}, "sites": [["Ba", "2a", 0, 0, 0], ["Ba", "2c", "1/3", "2/3", 0.25], ["Ti", "4f", "1/3", "2/3", 0.6113], ["O", "6g", 0.5, 0, 0], ["O", "6h", 0.8149, 0.6298, 0.25]], "relaxed_in": "r²SCAN", "starting_structure": "a calculated one from the Alexandria database"}, "ground_state": {"method": "r²SCAN", "program": "dft", "energy_above_hull_meV_per_atom": 33, "magnetic_order": "none"}, "run_times": {"this_property": ["r²SCAN relaxation in a fixed cell for the elastic constants, 5 runs (20 atoms, 75 k-points): from 8 s to 21 s (both of those: 4 steps) on 16 vCPUs (Intel Xeon), summing to 63 s."]}}